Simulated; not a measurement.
{"formula": "Co8FeS8", "space_group": "Fm-3m", "property": "electric field gradients and quadrupole couplings", "method": {"name": "r²SCAN", "program": "dft", "known_error": "In our tests on 74 crystals, none a known magnet or with a U, 83 quadrupole couplings lay typically 10% from the measured ones, but small ones can be far off, and in four salts with nearly degenerate d orbitals Fe's Mössbauer splittings were mostly 1.6 to 3 times too large."}, "notes": ["The gradients are for atoms at rest. Vzz is the tensor's principal value of largest size. A coupling is the size of eQVzz/h, for the isotope's tabulated quadrupole moment Q (Stone, IAEA, INDC(NDS)-0833, 2021). A site's number counts its element's sites in the structure's order.", "The gradients are those of the magnetic state, whose order, uneven filling of the orbitals or slight distortion can give a site a gradient or an asymmetry that the structure's symmetry forbids. Where it makes a site's atoms differ, the largest is given. An NQR line leaves out the hyperfine field of that order, which would split it."], "caution": "Some of these results are doubtful; see the notes after them.", "structure": {"cell": {"a": 9.692}, "sites": [["Co", "32f", 0.3743, 0.3743, 0.3743], ["Fe", "4a", 0, 0, 0], ["S", "8c", 0.25, 0.25, 0.25], ["S", "24e", 0.2356, 0, 0]], "relaxed_in": "r²SCAN", "starting_structure": "a calculated one from the Materials Project"}, "values": {"sites": {"Co": {"Vzz_1e21_V_per_m2": -0.76, "asymmetry": 0.0, "Vzz_axis": "along ⟨111⟩ (towards a neighbouring S)", "isotope": "59Co", "quadrupole_coupling_size_MHz": 7.72, "highest_NQR_line_MHz": 1.66}, "Fe": {"Vzz_1e21_V_per_m2": 0.0}, "S1": {"Vzz_1e21_V_per_m2": 0.0}, "S2": {"Vzz_1e21_V_per_m2": -1.48, "asymmetry": 0.0, "isotope": "33S", "quadrupole_coupling_size_MHz": 2.48, "highest_NQR_line_MHz": 1.24}}}, "ground_state": {"method": "r²SCAN", "program": "dft", "energy_above_hull_meV_per_atom": 76, "magnetic_order": "ferrimagnetic", "kind_of_order_is_decided_in_this_method": false}, "notes_on_the_results": {"notes": ["At Co, a coarser mesh of k-points changes the gradient by 5%.", "Among the atoms of Co, Vzz lies along 4 different directions.", "By Löwdin's projections, Co's d orbitals hold 7.97 electrons, and dxy + dx²−y² − (dxz + dyz)/2 − dz² is −0.02, with z along the axis of Vzz. These counts move charge from anions to cations, so they compare only between sites with like neighbours, and to about 0.03 electron. A positive imbalance makes Vzz more positive, but uneven p orbitals, which aren't counted, often outweigh it.", "At S2, a coarser mesh of k-points may change the gradient by up to a quarter, or by 0.04 × 10²¹ V/m² where it is small.", "The remaining notes are on the crystal's structure and ground state.", "The magnetic order is undecided, since the lowest states are too close to rank with confidence. DFT often gives a metal weak moments that the real one lacks, so this one's may not be real."]}, "run_times": {"this_property": ["r²SCAN single point with electric field gradients, 2 runs (17 atoms, spin-polarised): 22 s (432 k-points) and 35 s (1,024 k-points) on 16 vCPUs (AMD EPYC).", "r²SCAN single point (17 atoms, 432 k-points, spin-polarised): 23 s on 16 vCPUs (AMD EPYC).", "Together these used 21 vCPU-minutes."]}}